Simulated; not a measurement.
{"formula": "C3H9Cl2CuNO2", "space_group": "P2_1/c", "property": "magnetic ground state among collinear orders", "method": {"name": "r²SCAN+rVV10", "program": "dft", "known_error": "On insulators without a U in our tests, it told rightly whether a magnet has a net moment or is an antiferromagnet in 124 of 135, missed measured ordered moments by 0.4 μB on average, and gave an order to 9 of 22 that really have none. Its competing phases and elements may have used any of our builds. Put on one zero, their energies agreed within 0.13 meV per atom in nine of ten, but about one magnetic run in fifty ended in another state."}, "notes": ["The moments are spins alone, and a site's is that within a sphere whose radius is about 0.4 of its atom's shortest bond.", "A label such as O1 counts that element's sites, in the structure's order.", "r²SCAN binds monovalent Cu in oxides too weakly against divalent Cu and the metal, by about 0.1 eV for each Cu atom in our test against measurement. So it makes Cu₂O unstable against CuO and Cu, though the real one is stable. r²SCAN binds monovalent Cu in halides too weakly against divalent Cu and the metal, by 0.3 to 0.5 eV for each Cu atom in our tests against measurement. So it makes the real CuCl, CuBr and CuI unstable, and halides with less Cu too stable.", "Without a U, the gap in r²SCAN+rVV10 of a compound with moments on an open d shell can be several times too narrow."], "caution": "Some of these results are doubtful; see the notes after them.", "values": {"magnetic_order": "ferromagnetic", "kind_of_order_is_decided_in_this_method": false, "net_moment_μB_per_formula_unit": 1.0, "magnetisation_T": 0.062, "site_moments_μB": {"Cu": 0.65, "O1": 0.06, "Cl1": 0.08, "Cl2": 0.07}, "list_of_orders": [{"order": "spins opposed in none of the Cu–Cu pairs at 3.69 Å, none at 5.52 Å and all at 8.73 Å", "energy_meV_per_magnetic_atom": -0.1}, {"order": "parallel spins", "energy_meV_per_magnetic_atom": 0}, {"order": "spins opposed in none of the Cu–Cu pairs at 3.69 Å, all at 5.52 Å and all at 8.73 Å", "energy_meV_per_magnetic_atom": 0.3}, {"order": "spins opposed in none of the Cu–Cu pairs at 3.69 Å, all at 5.52 Å and none at 8.73 Å", "energy_meV_per_magnetic_atom": 0.3}, {"order": "spins opposed in all of the Cu–Cu pairs at 3.69 Å, all at 5.52 Å and none at 8.73 Å", "energy_meV_per_magnetic_atom": 0.3}]}, "structure": {"cell": {"a": 9.053, "b": 12.32, "c": 6.827, "beta": 98.66}, "sites": [["N", "4e", 0.1535, 0.054, 0.0927], ["H", "4e", -0.0057, 0.1085, 0.2629], ["H", "4e", 0.0403, 0.1853, 0.9488], ["H", "4e", 0.1136, 0.002, 0.371], ["H", "4e", 0.1592, 0.1125, 0.8072], ["H", "4e", 0.1833, 0.1364, 0.3634], ["H", "4e", 0.2246, 0.5981, 0.68], ["H", "4e", 0.2387, 0.1997, 0.0017], ["H", "4e", 0.4798, 0.5199, 0.2398], ["H", "4e", 0.4744, 0.1157, 0.3895], ["Cu", "4e", 0.3733, 0.6929, 0.3544], ["C", "4e", 0.1079, 0.0764, 0.2839], ["C", "4e", 0.147, 0.1434, 0.9532], ["C", "4e", 0.2209, 0.5377, 0.5623], ["O", "4e", 0.2765, 0.556, 0.4073], ["O", "4e", 0.4823, 0.0941, 0.2528], ["Cl", "4e", 0.2137, 0.7045, -0.0037], ["Cl", "4e", 0.4675, 0.1667, 0.688]], "relaxed_in": "r²SCAN+rVV10", "starting_structure": "a measured one from the Crystallography Open Database"}, "ground_state": {"method": "r²SCAN+rVV10", "program": "dft", "energy_above_hull_meV_per_atom": 152}, "notes_on_the_results": {"notes": ["By their coarse meshes of k-points, the list's energies can be several meV off.", "The lowest orders that were compared lie within 1 meV per magnetic atom of each other, so in this method the crystal would order only below about 10 K, if at all, unless other pairs of spins couple more strongly.", "Its volume ends 6% smaller than in the measured structure from which it began. The calculation leaves out thermal and zero-point expansion.", "The magnetic order is undecided, since the lowest states are too close to rank with confidence. One of them has opposed spins and no net moment, and the values are for another.", "No state is clearly lower than this one, of those found from 15 collinear starts. The list's distances and energies, per Cu, are from rougher runs with fewer k-points, on the structure relaxed from parallel spins. With the full k-points, and relaxed only where that promised a gain, the best other state lies 0.1 meV per Cu lower. That is so slight that parallel spins are shown by convention. In the rougher runs, an opposed order at +0.3 meV per Cu has a gap in r²SCAN+rVV10 that is 0.15 eV wider than parallel spins'. The list leaves out further states, from +0.3 up."]}}